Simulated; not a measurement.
{"formula": "CoNiGe", "space_group": "Pnma", "property": "relaxed structure and formation energy", "method": {"name": "r²SCAN", "program": "dft", "known_error": "On magnetic metals in our tests, it missed measured formation enthalpies by 0.08 eV per atom and volumes by 2% on average. Its competing phases and elements may have used any of our builds. Put on one zero, their energies agreed within 0.13 meV per atom in nine of ten, but about one magnetic run in fifty ended in another state."}, "notes": ["A learned potential took the relaxation's first steps, and DFT finished it. No distortion of lower symmetry was looked for, except any that an order of spins or orbitals brings, so the crystal may be unstable against one.", "The hull is built from a list of measured and predicted phases of these elements, in the same method. Most of those were relaxed by a learned potential and then loosely by DFT, which in a few left the potential's cell as it was.", "In our tests the cohesive energies of 22 transition metals missed by 0.4 eV per atom on average, and a compound carries its elements' errors in proportion.", "The states at the Fermi level are averaged over about 0.1 eV.", "The formation energy is relative to ferromagnetic fcc Co (lower in r²SCAN than its usual form), ferromagnetic fcc Ni and diamond Ge.", "r²SCAN puts the magnetic metals Cr, Fe and Co too low in energy beside many of their compounds, so one that has been made can seem unstable, most of all where that element is among its competing phases. In our tests, the formation energies of CoSb, Co₂P, Zr₂Co, HfCo₂, FeGe, FeSi and Cr₃Si lay about 0.1 to 0.2 eV per atom above measured ones, but those of Pt's alloys with Cr or Fe (CrPt₃, FePt, FePt₃ and Fe₃Pt) lay about as far below.", "r²SCAN can give a metal moments that are too large, or that the real one lacks, and can choose the wrong order."], "caution": "Some of these results are doubtful; see the notes after them.", "values": {"formation_energy_eV_per_atom": -0.107, "energy_above_hull_meV_per_atom": 68, "cohesive_energy_eV_per_atom": 4.53, "band_gap_eV": 0.0, "states_at_fermi_level_per_eV_per_atom": 0.55, "unenhanced_sommerfeld_coefficient_mJ_per_K2_per_mol_of_atoms": 1.3, "density_g_per_cm3": 9.17, "volume_Å3_per_atom": 11.48, "magnetic_order": "antiferromagnetic", "kind_of_order_is_decided_in_this_method": true, "net_moment_μB_per_formula_unit": 0.0, "dimensions_of_bonding": 3, "is_polar": false, "nearest_neighbours_Å": {"Co–Ge": 2.34, "Ni–Ge": 2.41}, "neighbours": {"Co": "5 Ge (2 at 2.34, 2 at 2.38 and 1 at 2.65 Å), 6 Ni at 2.60 to 2.71 Å and 2 Co at 2.80 Å", "Ni": "5 Ge (2 at 2.41, 1 at 2.50 and 2 at 2.62 Å), 2 Ni at 2.53 Å and 6 Co at 2.60 to 2.71 Å", "Ge": "5 Co (2 at 2.34, 2 at 2.38 and 1 at 2.65 Å) and 5 Ni (2 at 2.41, 1 at 2.50 and 2 at 2.62 Å)"}, "shortest_distances_of_other_pairs_Å": {"Ge–Ge": 3.22}, "lowest_mixture_of_other_formulas": [{"formula": "NiGe", "space_group": "Pnma", "share_of_atoms": 0.667, "formation_energy_eV_per_atom": -0.263, "structure_is_from": "the Materials Project"}, {"formula": "Co", "share_of_atoms": 0.333}], "energy_above_that_mixture_meV_per_atom": 68}, "structure": {"cell": {"a": 4.99, "b": 3.828, "c": 7.216}, "sites": [["Co", "4c", 0.182, 0.25, 0.0652], ["Ni", "4c", 0.0358, 0.25, 0.7196], ["Ge", "4c", 0.209, 0.25, 0.3944]], "relaxed_in": "r²SCAN", "before_relaxation": {"source": "a calculated one from the Alexandria database", "space_group": "Pnma", "cell": {"a": 5.066, "b": 3.833, "c": 7.258}, "sites": [["Co", "4c", 0.1757, 0.25, 0.0661], ["Ni", "4c", 0.0405, 0.25, 0.7171], ["Ge", "4c", 0.2106, 0.25, 0.3938]]}}, "notes_on_the_results": {"notes": ["Learned potentials relaxed some other structures of this formula and put them higher, and DFT didn't calculate them, so one may still be lower. The nearest is in space group P6_3/mmc, and is estimated to lie about 45 meV per atom higher.", "The relaxed crystal is itself among the listed phases, one built by analogy.", "In its magnetic order, a distortion strains the crystal by up to 0.3% and shifts atoms by up to 0.01 Å, which is averaged out in the structure that is given."]}, "run_times": {"relaxation_and_ground_state": ["The learned potential PET-OMat, first guess at the structure, which DFT may not use (12 atoms): 8 s on 4 vCPUs (Intel Xeon).", "r²SCAN single point, 3 runs (12 atoms): from 17 s (72 k-points, spin-polarised) to 39 s (300 k-points, spin-polarised, light settings) on 4 vCPUs (Intel Xeon), summing to 75 s.", "r²SCAN single point, 20 runs (spin-polarised): from 13 s (12 atoms, 320 k-points, light settings) to 8.0 min (48 atoms, 128 k-points, light settings) on 16 vCPUs, summing to 18 min.", "r²SCAN relaxation, 2 runs (spin-polarised, 6 steps): 19 s (12 atoms, 280 k-points) and 46 s (24 atoms, 144 k-points) on 16 vCPUs.", "r²SCAN single point with band energies (24 atoms, 320 k-points, bands at 252 k-points, spin-polarised): 3.2 min on 16 vCPUs (Intel Xeon).", "Together these used 6.0 vCPU-hours."]}}